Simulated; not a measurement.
{"formula": "LaSn2Ge", "space_group": "P4/mmm", "property": "orbital make-up of the electronic states", "method": {"name": "r²SCAN, with Löwdin's projections of the states", "program": "our DFT code", "known_error": "In our tests on 61 crystals, our DFT code and VASP agreed within 0.05 eV on a centre and 1 point on a share nine times in ten, but another choice of orbitals often changes a share by 10 to 60% of itself, and typically moves a centre by 0.1 eV, or by 0.3 for an early metal's d and 0.7 for a metal's p."}, "notes": ["Our DFT code projects the states on free atoms' orbitals, made orthogonal by Löwdin's method, and our own script averages over energy, so counts and shares are approximate.", "A shell's centre is the mean energy of the middle 80% of its filled states, over all its element's atoms, and its marks are the means around their 10% and 90% points. Its count includes its share of the bonds, so a formally empty shell has one too.", "Energies are from the Fermi level, and states are counted down to −12 eV, or −17 for La 5d, Sn 5s, Sn 5p, Ge 4s and Ge 4p. A shell may have gaps between its marks, so its centre is a mean and needn't be a level. Weight in a distant band can pull a mark far out, and the centre too.", "Densities of states are of both spins, and are converged to about 5%, except beside narrow peaks and in dips. Those at the Fermi level are averaged over about 0.1 eV, so beside a steep edge they take in its tail.", "The rest of the states lies in shells that aren't named, such as most elements' outer s, or in no orbital, as between the atoms. Most metals' empty p shells aren't projected on, so their neighbours' counts and shares take in part of that weight.", "The d shell of La is wide enough to take in part of the neighbours' states, so its weight in the filled states and at the Fermi level can be too high.", "The f shell of La is empty in the free atom, so its count is mixed in from other states, and its weight in the filled states and at the Fermi level depends much on the projection.", "These states are calculated without spin–orbit coupling, which would split Sn 5p.", "The remaining notes are on the crystal's structure and ground state.", "r²SCAN puts grey tin, the reference for Sn, about 0.1 eV per atom too far below white tin, the metal (against the real difference in Mehl et al., arXiv:2010.07168). So a metal's formation energy can be about 0.1 eV too high for each Sn atom, as our fit to measured intermetallics also finds, with a wide scatter. That changes its energy above the hull only where elemental Sn is a competing phase."], "values": {"filled_shells": {"La 5d": {"electrons_per_atom": 2.4, "centre_eV": -3.06, "lower_mark_eV": -7.9, "upper_mark_eV": -0.7}, "La 4f": {"electrons_per_atom": 0.2, "centre_eV": -1.23, "lower_mark_eV": -4.7, "upper_mark_eV": -0.1}, "Sn 5s": {"electrons_per_atom": 1.5, "centre_eV": -7.09, "lower_mark_eV": -9.6, "upper_mark_eV": -2.8}, "Sn 5p": {"electrons_per_atom": 2.3, "centre_eV": -2.86, "lower_mark_eV": -7.6, "upper_mark_eV": -0.7}, "Ge 4s": {"electrons_per_atom": 1.6, "centre_eV": -7.97, "lower_mark_eV": -9.7, "upper_mark_eV": -3.7}, "Ge 4p": {"electrons_per_atom": 2.5, "centre_eV": -2.4, "lower_mark_eV": -5.9, "upper_mark_eV": -0.5}}, "states_at_the_fermi_level_per_eV_per_atom": 0.57, "mean_states_per_eV_per_atom_in_ranges_from_the_fermi_level": {"−1.5 to 0 eV": 0.45, "−0.3 to 0 eV": 0.54, "0 to 0.3 eV": 0.6, "0 to 1.5 eV": 0.58}, "shares_at_the_fermi_level_percent": {"Sn 5p": 38, "Ge 4p": 22, "La 5d": 17, "La 4f": 9, "Sn 5s": 7, "Ge 4s": 3, "the rest": 4}, "states_at_the_fermi_level_per_eV_per_atom_of_its_element": {"La 5d": 0.4, "La 4f": 0.21, "Sn 5s": 0.076, "Sn 5p": 0.43, "Ge 4s": 0.067, "Ge 4p": 0.51}}, "structure": {"cell": {"a": 4.582, "c": 4.904}, "sites": [["La", "1a", 0, 0, 0], ["Sn", "2e", 0, 0.5, 0.5], ["Ge", "1c", 0.5, 0.5, 0]], "relaxed_in": "r²SCAN", "starting_structure": "a calculated one from the Alexandria database"}, "ground_state": {"method": "r²SCAN", "program": "our DFT code", "energy_above_hull_meV_per_atom": 80, "magnetic_order": "none"}, "notes_on_the_results": {"notes": ["Within 1.5 eV of the Fermi level the density of states, per eV and atom and averaged over about 0.1 eV, is highest (0.77) at +0.60 eV. Within 1.5 eV of the Fermi level it is lowest (0.30) at −0.60 eV."]}, "run_times": {"this_property": ["Our DFT code, r²SCAN single point with density of states (4 atoms, 448 k-points, 14×14×14 k-mesh for the density of states): 24 s on 4 vCPUs (AMD EPYC)."]}}